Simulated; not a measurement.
{"formula": "Ag3VO4", "space_group": "C2/c", "property": "phonon spectrum", "method": {"name": "harmonic phonons by finite displacements in r²SCAN", "program": "Our DFT code for the forces and phonopy 4.13 for the interpolation, with our own scripts for the force constants and sums", "known_error": "In our tests of r²SCAN, 11 of 136 crystals with a measured structure had an imaginary mode, and in 7 crystals whose lowest mode was at 20i to 73i cm⁻¹, VASP's lay within 9 cm⁻¹ of it."}, "notes": ["The LO–TO splitting is from Born charges and ε∞ found by perturbation theory in our DFT code with r²SCAN.", "The optical frequencies at Γ are without the shift of the longitudinal modes.", "The zone's boundary is listed only where a wave doubles the cell.", "The dispersion's lines are in the reciprocal axes of the conventional cell, and run from Γ up to the wave that doubles the primitive cell. A point with * is interpolated, which is least sure for the lowest branches, and can make a real mode imaginary. At ζ = 0 the longitudinal modes have their shift for that direction. On a superlattice under 10 Å across, a low mode with * can be off by half or more, as one was in our test of HfVGe. Here the interpolation may well make the lowest modes too soft.", "A negative frequency is an imaginary one.", "Wavevectors q are in the reciprocal axes of the conventional cell.", "The remaining notes are on the crystal's structure and ground state.", "r²SCAN puts Cu's and Ag's filled d levels too high, so such a compound's gap is typically 0.8 to 1.5 eV too narrow, and can close."], "caution": "Some of these results are doubtful; see the notes after them.", "structure": {"cell": {"a": 10.083, "b": 4.986, "c": 10.202, "beta": 115.64}, "sites": [["Ag", "4a", 0, 0, 0], ["Ag", "8f", 0.2378, 0.4528, 0.0945], ["V", "4e", 0, 0.5358, 0.25], ["O", "8f", 0.0931, 0.3329, 0.3979], ["O", "8f", 0.1207, 0.2653, 0.7127]], "relaxed_in": "r²SCAN", "starting_structure": "a measured one from the Crystallography Open Database"}, "values": {"has_imaginary_modes": true, "most_imaginary_frequency_cm-1": -17, "most_imaginary_at": "q = (0, 1/2, 0)", "highest_frequency_cm-1": 827, "optical_frequencies_at_gamma_cm-1": [39, 40, 44, 55, 63, 66, 70, 74, 80, 81, 99, 100, 104, 114, 115, 118, 136, 138, 184, 196, 203, 205, 218, 220, 227, 279, 280, 318, 322, 324, 325, 365, 378, 420, 423, 425, 426, 710, 716, 725, 735, 744, 782, 788, 819], "highest_longitudinal_frequency_at_gamma_cm-1": 827, "frequencies_at_zone_boundary_cm-1": {"q = (1/2, 1/2, 0)": [15, 36, 41, 48, 48, 50, 54, 65, 68, 75, 78, 81, 82, 90, 95, 102, 107, 116, 124, 154, 159, 181, 183, 190, 204, 218, 226, 229, 271, 272, 295, 314, 336, 338, 392, 396, 411, 413, 431, 436, 718, 734, 739, 755, 766, 773, 789, 797], "q = (0, 0, 1/2)": [23, 23, 30, 30, 50, 50, 66, 66, 72, 72, 79, 79, 87, 87, 105, 105, 112, 112, 142, 142, 153, 153, 179, 179, 203, 203, 232, 232, 286, 286, 321, 321, 325, 325, 389, 389, 402, 402, 435, 435, 712, 712, 739, 739, 786, 786, 817, 817], "q = (1/2, 1/2, 1/2)": [36, 40, 44, 48, 53, 56, 65, 65, 68, 69, 74, 85, 88, 88, 99, 106, 117, 121, 142, 149, 158, 160, 179, 185, 190, 199, 228, 235, 258, 292, 309, 319, 335, 352, 362, 390, 418, 420, 432, 433, 728, 731, 744, 758, 763, 780, 782, 791], "q = (1, 0, 0)": [39, 41, 43, 45, 46, 53, 55, 61, 68, 70, 75, 85, 90, 94, 96, 107, 111, 116, 125, 150, 151, 178, 185, 190, 197, 212, 226, 238, 249, 289, 294, 318, 322, 346, 385, 407, 409, 413, 419, 419, 699, 731, 748, 752, 769, 783, 789, 817], "q = (1, 0, 1/2)": [40, 40, 46, 46, 51, 51, 57, 57, 69, 69, 81, 81, 92, 92, 104, 104, 117, 117, 150, 150, 156, 156, 183, 183, 195, 195, 230, 230, 289, 289, 312, 312, 327, 327, 377, 377, 412, 412, 430, 430, 712, 712, 760, 760, 782, 782, 793, 793]}, "dispersion_cm-1": {"(ζ, 0, 0)": {"ζ = 0": [0, 0, 0, 39, 40, 49, 55, 63, 66, 70, 73, 80, 81, 99, 100, 104, 114, 115, 118, 138, 148, 184, 196, 204, 205, 218, 223, 227, 279, 280, 318, 322, 324, 330, 365, 378, 420, 423, 426, 427, 711, 716, 725, 735, 782, 788, 818, 819], "ζ = 1/2*": [29, 31, 36, 41, 43, 56, 56, 63, 67, 69, 70, 85, 88, 96, 107, 108, 112, 113, 120, 147, 147, 166, 175, 196, 200, 213, 229, 236, 272, 298, 307, 318, 320, 335, 379, 382, 408, 413, 429, 431, 701, 722, 740, 748, 781, 786, 799, 817], "ζ = 1": [39, 41, 43, 45, 46, 53, 55, 61, 68, 70, 75, 85, 90, 94, 96, 107, 111, 116, 125, 150, 151, 178, 185, 190, 197, 212, 226, 238, 249, 289, 294, 318, 322, 346, 385, 407, 409, 413, 419, 419, 699, 731, 748, 752, 769, 783, 789, 817]}, "(0, ζ, 0)": {"ζ = 0": [0, 0, 0, 39, 40, 44, 55, 63, 66, 70, 76, 80, 81, 99, 100, 104, 115, 118, 119, 136, 138, 196, 199, 203, 205, 220, 220, 227, 279, 280, 318, 322, 325, 325, 366, 378, 420, 423, 425, 435, 710, 716, 725, 744, 778, 788, 799, 819], "ζ = 1/2": [-17, 39, 41, 45, 50, 57, 61, 65, 68, 72, 74, 80, 89, 92, 98, 102, 109, 115, 134, 141, 153, 178, 184, 189, 189, 215, 223, 234, 260, 294, 304, 317, 333, 352, 360, 391, 418, 427, 428, 432, 715, 736, 744, 754, 770, 779, 784, 791], "ζ = 1": [39, 41, 43, 45, 46, 53, 55, 61, 68, 70, 75, 85, 90, 94, 96, 107, 111, 116, 125, 150, 151, 178, 185, 190, 197, 212, 226, 238, 249, 289, 294, 318, 322, 346, 385, 407, 409, 413, 419, 419, 699, 731, 748, 752, 769, 783, 789, 817]}, "(0, 0, ζ)": {"ζ = 0": [0, 0, 0, 39, 40, 45, 55, 63, 66, 72, 73, 80, 81, 99, 100, 104, 114, 116, 118, 138, 140, 184, 196, 205, 206, 218, 226, 227, 279, 280, 318, 322, 324, 325, 365, 378, 420, 423, 426, 433, 716, 724, 725, 735, 782, 788, 817, 819], "ζ = 1/4*": [13, 13, 35, 36, 40, 51, 52, 67, 67, 72, 74, 80, 84, 98, 104, 105, 107, 117, 126, 140, 142, 172, 189, 197, 204, 205, 230, 231, 283, 285, 320, 320, 324, 326, 374, 384, 412, 414, 429, 436, 714, 716, 734, 738, 783, 788, 817, 818], "ζ = 1/2": [23, 23, 30, 30, 50, 50, 66, 66, 72, 72, 79, 79, 87, 87, 105, 105, 112, 112, 142, 142, 153, 153, 179, 179, 203, 203, 232, 232, 286, 286, 321, 321, 325, 325, 389, 389, 402, 402, 435, 435, 712, 712, 739, 739, 786, 786, 817, 817]}}, "density_of_states": {"bin_width_cm-1": 50, "percent_of_modes": [10, 20, 12, 10, 7, 4, 8, 4, 9, 0, 0, 0, 0, 0, 7, 9, 1], "percent_imaginary": "<0.1"}, "mean_frequency_cm-1": null, "zero_point_energy_meV_per_atom": null, "vibrational_entropy_J_per_K_mol_atoms": null, "isochoric_heat_capacity_J_per_K_mol_atoms": null}, "measured": ["The measured highest Raman-active phonon that isn't an LO mode is 822 cm⁻¹, at room temperature, by Raman spectroscopy, on a powder (Cruvinel et al., Ceramics International, 2024).", "A measured frequency includes anharmonicity, which a harmonic one leaves out, and a mode that the measurement doesn't see can lie higher."], "ground_state": {"method": "r²SCAN", "program": "our DFT code", "energy_above_hull_meV_per_atom": 0, "magnetic_order": "none"}, "notes_on_the_results": {"notes": ["The force constants are from frozen waves at 6 distinct wavevectors, on a superlattice that is at least 9 Å across. One more wave was calculated, where the interpolation was imaginary.", "There are imaginary modes at 1 of the 7 wavevectors that were calculated. The lowest calculated mode is 17i cm⁻¹ at q = (0, 1/2, 0). It has 45% of its kinetic energy on O, 33% on Ag and 22% on V. O moves furthest. So the crystal would probably distort at 0 K, unless zero-point motion prevents it. Heat can make such a structure stable, which harmonic phonons can't show.", "The sums over the modes don't count as values, since they need every mode to be real. With every imaginary mode taken as a real one of the same size, the sums over the zone give a mean frequency of 281 cm⁻¹, a zero-point energy of 52.4 meV per atom, and at 298 K an entropy of 30.3 and a heat capacity of 20.5 J/(K·mol of atoms). The lowest gap in the spectrum runs from 238 to 247 cm⁻¹."]}, "run_times": {"this_property": ["Our DFT code, r²SCAN single point (16 atoms, 120 k-points): 25 s on 4 vCPUs (AMD EPYC).", "Our DFT code, r²SCAN single point, 132 runs: from 13 s (16 atoms, 120 k-points) to 2.9 min (64 atoms, 36 k-points) on 16 vCPUs (AMD EPYC), summing to 96 min.", "Our DFT code, r²SCAN DFPT permittivity and Born charges with their ground state (16 atoms, 120 k-points, further k-points of its own for the field's response): 88 s on 16 vCPUs (Intel Xeon).", "phonopy, phonon spectrum and thermal properties from given force constants (16 atoms): 6 s on 4 vCPUs (AMD EPYC).", "phonopy, phonon density of states from given force constants (16 atoms): 4 s on 4 vCPUs (AMD EPYC).", "phonopy, phonon dispersion from given force constants (16 atoms): 2 s on 4 vCPUs (AMD EPYC).", "Together these used 26 vCPU-hours."]}}